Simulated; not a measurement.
{"formula": "Ba4ZrTi3O12", "space_group": "I4mm", "property": "dielectric response", "method": {"name": "r²SCAN perturbation theory, at 0 K", "program": "dft", "known_error": "In our tests against measurements, in r²SCAN, electronic permittivities over 5, in transition metals' compounds, were typically 16% too high (12 crystals)."}, "notes": ["The indices and the reflectance, at normal incidence, hold well below the gap and above the vibrations, and the polarisability is by Clausius and Mossotti's relation. A single permittivity is a mean over directions, and the single index and the reflectance follow from the mean electronic permittivity. The principal indices are listed lowest first, and the birefringence is their spread.", "Tensors have x along a and y in the plane of a and b, and a Born tensor is that of the atom at its site's listed position, with a row for each direction of the field. An element's sites are numbered in the structure's order.", "The listed frequencies are harmonic, at Γ and transverse, with each degenerate set given once, and a negative one is imaginary. Stability away from Γ wasn't calculated.", "The remaining notes are on the crystal's structure and ground state.", "The gap in r²SCAN is typically 20 to 30% too narrow, by our tests."], "values": {"static_permittivity": null, "electronic_permittivity": 5.28, "ionic_permittivity": null, "refractive_index": 2.3, "principal_refractive_indices": [2.241, 2.325, 2.325], "birefringence": 0.084, "reflectance_below_the_gap": 0.155, "electronic_polarisability_Å3_per_formula_unit": 37.5, "static_permittivity_tensor": null, "electronic_permittivity_tensor": [[5.4, 0, 0], [0, 5.4, 0], [0, 0, 5.02]], "born_charges_e": [{"site": "Ba", "mean": 2.74, "tensor": [[2.72, -0.03, 0.12], [-0.03, 2.72, 0.12], [0.11, 0.11, 2.79]]}, {"site": "Zr", "mean": 6.55, "tensor": [[6.58, 0, 0], [0, 6.58, 0], [0, 0, 6.47]]}, {"site": "Ti1", "mean": 6.73, "tensor": [[6.97, 0, 0], [0, 6.97, 0], [0, 0, 6.26]]}, {"site": "Ti2", "mean": 6.13, "tensor": [[6.83, 0, 0], [0, 6.26, 0], [0, 0, 5.3]]}, {"site": "O1", "mean": -3.07, "tensor": [[-2.12, 0, 0], [0, -2.12, 0], [0, 0, -4.96]]}, {"site": "O2", "mean": -3.09, "tensor": [[-2.08, 0, 0], [0, -2.08, 0], [0, 0, -5.12]]}, {"site": "O3", "mean": -2.72, "tensor": [[-1.93, 0, 0], [0, -1.89, 0], [0, 0, -4.34]]}, {"site": "O4", "mean": -3.14, "tensor": [[-5.46, 0, 0.11], [0, -2.02, 0], [0.08, 0, -1.93]]}, {"site": "O5", "mean": -3.09, "tensor": [[-5.14, 0, 0.13], [0, -2.13, 0], [0.16, 0, -2.0]]}], "infrared_active_frequencies_cm-1": [-235, 93, 105, 109, 152, 161, 161, 180, 186, 257, 258, 268, 279, 302, 322, 342, 389, 390, 423, 429, 447, 457, 466, 488, 544, 708, 769], "permittivity_that_each_adds": null, "other_optical_frequencies_cm-1": [94, 96, 98, 111, 177, 220, 272, 325, 335, 348, 416, 461, 594, 775], "highest_polar_longitudinal_frequency_cm-1": 769}, "structure": {"cell": {"a": 8.073, "c": 8.209}, "sites": [["Ba", "8c", 0.2493, 0.2493, 0], ["Zr", "2a", 0, 0, 0.2525], ["Ti", "2a", 0, 0, 0.7505], ["Ti", "4b", 0, 0.5, 0.2376], ["O", "2a", 0, 0, -0.0004], ["O", "2a", 0, 0, 0.5147], ["O", "4b", 0, 0.5, 0.0163], ["O", "8d", 0.2496, 0, 0.7561], ["O", "8d", 0.2585, 0, 0.2594]], "relaxed_in": "r²SCAN", "starting_structure": "an ordered model of a disordered alloy, made by putting other elements into a structure from the Materials Project or the Crystallography Open Database and relaxing it with the learned potential PET-OMat"}, "ground_state": {"method": "r²SCAN", "program": "dft", "energy_above_hull_meV_per_atom": 7, "magnetic_order": "none"}, "notes_on_the_results": {"notes": ["The static permittivity is too unsure to count as a result. A vibration at Γ is imaginary, at 235i cm⁻¹, so in r²SCAN the crystal would distort, unless zero-point motion or heat holds it. The ions' response holds only at a minimum. Moving the atoms along the vibration at 235i cm⁻¹ would lower the space group to Cm, or further, depending on how its components are combined. From the electrons and the real vibrations alone, the static permittivity would be 24.8 in the plane of a and b and 43.2 along c, with a mean of 30.9.", "The lowest optical vibration's kinetic energy is 58% Ti and 42% O, and the highest one's 90% O.", "By site, the lowest vibration's kinetic energy is 33% O4, 29% Ti2 and 29% Ti1."]}, "run_times": {"this_property": ["r²SCAN DFPT Γ-point phonons, permittivity and Born charges with their ground state (20 atoms, 4×4×4 k-mesh, 4×4×4 k-mesh for the density and further k-points of its own for the field's response): 51 s on 16 vCPUs (AMD EPYC)."]}}